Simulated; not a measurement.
{"formula": "La4O4Se3", "space_group": "Amm2", "property": "pair of antisites", "of": {"defect": "O and Se on each other's sites", "ends_as": "another defect, in which an exchanged atom lies far from the site that it was given", "charge": 0}, "method": {"name": "r²SCAN supercell, relaxed in a fixed cell", "program": "dft", "known_error": "It wasn't checked against measurement; in our tests larger cells changed it by up to 0.52 eV, and may change it by more where the two atoms aren't neighbours or leave their sites."}, "notes": ["Two nearby atoms of unlike elements, from among O and Se, were exchanged in a supercell of 66 atoms that repeats every 12.3 Å, and all atoms were relaxed in the fixed cell.", "Only the neutral defect was calculated, though in a crystal with a gap a charged one may cost less.", "An element's sites are numbered in the order in which the structure lists them.", "The remaining notes are on the crystal's structure and ground state.", "The gap in r²SCAN is typically 20 to 30% too narrow, by our tests."], "caution": "Some of these results are doubtful; see the notes after them.", "structure": {"cell": {"a": 8.57, "b": 4.107, "c": 13.242}, "sites": [["La", "2a", 0, 0, 0], ["La", "2b", 0.5, 0, 0.0174], ["La", "4c", 0.2368, 0, 0.6844], ["O", "2a", 0, 0, 0.5864], ["O", "2b", 0.5, 0, 0.6148], ["O", "4c", 0.2439, 0, 0.0892], ["Se", "2a", 0, 0, 0.3105], ["Se", "4c", 0.3549, 0, 0.3568]], "relaxed_in": "r²SCAN", "starting_structure": "a measured one from the Crystallography Open Database"}, "values": {"energy_to_exchange_two_nearby_atoms_eV": 3.66}, "ground_state": {"method": "r²SCAN", "program": "dft", "energy_above_hull_meV_per_atom": 0, "magnetic_order": "none"}, "notes_on_the_results": {"notes": ["The cheapest pair is O2–Se2 (4.00 Å), whose exchange takes 3.66 eV.", "The exchanged O ends 1.2 Å from the site that it was given, so the energy is that of what the swap turns into, and not of a plain pair of antisites. The distances that shorten by 0.4 Å or more, to under 3.6 Å, are 2 La–O from 3.21 to 2.43 Å, 1 O–Se from 2.49 to 1.91 Å, 1 La–Se from 4.13 to 3.58 Å, 2 Se–Se from 4.00 to 3.57 Å and 1 O–O from 3.64 to 2.94 Å. In all, 1 Se and 1 O move by 0.7 to 1.2 Å.", "The crystal's gap in r²SCAN is 1.83 eV, and the swap leaves no level deep in it, and no free electrons or holes.", "A learned potential (PET-OMat) gave DFT its first guesses, and found no other low minimum by pushing the atoms around this pair, leaving aside any in which it goes back. Also relaxed: O2–Se1 (5.41 Å), 0.14 eV higher; O2–Se2 (3.64 Å) from its first guess, 0.27 eV higher; O2–Se2 (3.64 Å) from a pushed guess, 0.38 eV higher; O2–Se1 (5.88 Å) from a pushed guess, 0.42 eV higher; O3–Se2 (3.82 Å), 0.44 eV higher; O2–Se1 (5.88 Å) from its first guess, 0.57 eV higher; O3–Se2 (3.67 Å), 0.67 eV higher; O3–Se1 (3.60 Å), 0.83 eV higher. Further pairs were relaxed only with that potential, which puts O1–Se1 (3.61 Å), O1–Se2 (4.30 Å) and O1–Se1 (3.65 Å) higher, though it can misrank them. The relaxation kept any symmetry that the pair has, which may be all that stops its atoms from going back."]}, "run_times": {"this_property": ["The learned potential PET-OMat, relaxations of a supercell with an antisite pair (66 atoms, 10 defect positions): 47 s on 16 vCPUs (Intel Xeon).", "r²SCAN relaxation in a fixed cell, 10 runs (66 atoms, 4 k-points): from 26 s (9 steps) to 78 s (8 steps) on 16 vCPUs, summing to 7.2 min.", "r²SCAN single point, 20 runs (66 atoms): from 29 s (4 k-points, spin-polarised) to 72 s (16 k-points) on 16 vCPUs, summing to 13 min.", "r²SCAN single point, 2 runs (11 atoms): 8 s (24 k-points) and 16 s (96 k-points) on 4 vCPUs (AMD EPYC).", "Together these used 5.7 vCPU-hours.", "Its runs, timed or not, include those on the perfect crystal."]}}